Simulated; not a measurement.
{"formula": "TbAl4", "space_group": "Imma", "property": "Seebeck coefficient against doping and temperature", "of": {"carriers": "electrons"}, "method": {"name": "Boltzmann equation at a constant relaxation time, on HSE06's bands without spin–orbit coupling, as our own script fitted them to its levels and r²SCAN's", "program": "Our DFT code and BoltzTraP2 26.3.1", "known_error": "In our tests on five undoped semimetals at 300 K, it had the wrong sign in two, and missed the measured coefficients by 8 to 79 μV/K, while it gave another, Fe₂VAl, a false gap of about 1 eV. In later tests with our DFT code on ScAs and WSi₂, whose bands overlap by over 1 eV, it had the right signs, and missed their small coefficients by up to 7 μV/K. Our only test on a doped crystal whose bands overlap by over 0.1 eV in r²SCAN was Cu₃SbSe₄, which is really a semiconductor, and there it missed measured coefficients by up to 370 μV/K. Those tests were with spin–orbit coupling."}, "notes": ["Each mass is that of one parabolic band with as many electrons and the same conductivity or Seebeck coefficient. Those are of the electrons alone, and count the undoped crystal's own among them.", "The values without an axis are for grains of all orientations side by side.", "While one sign of carrier conducts, the coefficient depends on how the relaxation time changes with energy, and not on its length. The second set of values has scattering in proportion to the density of states, which in doped crystals missed measurements by more, nearly always falling short, and sometimes had the wrong sign. Among undoped semimetals it had the measured sign in CoSi, NbP, NbAs, TaAs and ScAs, but on r²SCAN's bands not in Fe₂VAl.", "Doping only moves the Fermi level in the static crystal's bands, which is crude at 10²¹ per cm³. Phonon drag and polarons are left out, and whether the crystal can be so doped or so heated isn't calculated.", "The remaining notes are on the crystal's structure and ground state.", "Tb is calculated as trivalent, with its 4f electrons held in the core, so their moment and levels are left out. Its PAW file is pslibrary's, regenerated with an added f projector that was set by agreement with VASP."], "caution": "Some of these results are doubtful; see the notes after them.", "values": {"seebeck_coefficient_microvolt_per_K": null}, "structure": {"cell": {"a": 4.405, "b": 6.258, "c": 13.672}, "sites": [["Tb", "4e", 0, 0.25, 0.3875], ["Al", "4a", 0, 0, 0], ["Al", "4e", 0, 0.25, 0.6134], ["Al", "8h", 0, 0.0366, 0.8019]], "relaxed_in": "r²SCAN", "starting_structure": "a calculated one from the Materials Project"}, "ground_state": {"method": "r²SCAN", "program": "our DFT code", "energy_above_hull_meV_per_atom": 13, "magnetic_order_without_4f_moments": "none"}, "notes_on_the_results": {"notes": ["The interpolation misses further points by about 23 meV, which is more than our check allows. So the figures are only a guide, and aren't counted as this crystal's values.", "The bands are r²SCAN's, corrected by a fit to HSE06's own levels at 83 k-points. Near the edges the fit misses a point that is left out of it by about 11 meV, on average.", "The bands have an overlap of 1.31 eV, against an overlap of 1.10 eV in r²SCAN. A narrow gap or an overlap can change much with the method, and these results with it. The 4f electrons of Tb are held in the core. That leaves out their moments, which would scatter the carriers, and their levels, which may lie in the gap and trap them.", "Within 0.3 eV of their bottom, the conduction bands have minima at a point near k = (0.07, 0, 1) (2 valleys). Here k is in the reciprocal axes of the conventional cell. Valleys with a barrier of under 15 meV between them count as one.", "These bands leave out spin–orbit coupling, which our DFT code can't give with the PAW files that we made to hold 4f in the core. It would change the coefficient wherever it splits or moves a band's edge. In VASP's r²SCAN, the bands have an overlap of 1.16 eV with it, and an overlap of 1.01 eV without.", "BoltzTraP2 interpolated the bands from 758 k-points that symmetry leaves distinct, and misses further points in and around the overlap by about 23 meV.", "If the real crystal has a gap, even HSE06 may leave it too narrow or closed, since the structure was relaxed without one, which can move the bonds that set it.", "The undoped crystal's own electrons and holes change the coefficient by 10 μV/K or more up to 10²¹ per cm³ at 300 K, up to 10²¹ at 600 K and up to 10²¹ at 900 K, and the second set's often at heavier doping and lower temperature too. Those values, of which some even have their sign reversed, hang on the overlap, and on giving electrons and holes the same relaxation time.", "The undoped values hang on the overlap, and the coefficient above all on the assumption that electrons and holes have the same relaxation time.", "The highest power factor is sought among the dopings of 10¹⁷ to 10²¹ per cm³ that give the coefficient the carriers' own sign, and leave the Fermi level within 0.5 eV of the overlap. At 300, 600 and 900 K it is still rising at one of those limits. At 300, 600 and 900 K its coefficient is under 100 μV/K in size, so the carriers' own conduction of heat would leave a poor thermoelectric."]}, "run_times": {"this_property": ["Our DFT code, r²SCAN single point with band energies, 3 runs (10 atoms, 320 k-points): from 14 s (bands at 15 k-points) to 18 s (bands at 42 k-points) on 4 vCPUs (AMD EPYC), summing to 46 s.", "Our DFT code, r²SCAN single point with band energies, 4 runs (10 atoms, 320 k-points): from 7 s (bands at 62 k-points) to 14 s (bands at 240 k-points) on 16 vCPUs (AMD EPYC), summing to 45 s.", "Gaussian-process model of a hybrid's correction to the bands, 4 runs: 1 to 2 s each on 4 vCPUs (AMD EPYC), summing to 5 s.", "Our DFT code, HSE06 single point with band energies, 3 runs (10 atoms, 48 k-points, light settings): from 2.0 min (bands at 20 k-points) to 3.4 min (bands at 28 k-points) on 16 vCPUs (AMD EPYC), summing to 7.7 min.", "BoltzTraP2, band interpolation and Boltzmann transport (10 atoms, 13 bands, 758 irreducible k-points): 23 s on 4 vCPUs (AMD EPYC).", "BoltzTraP2, band interpolation and search for valleys (10 atoms, 13 bands, 758 irreducible k-points): 17 s on 4 vCPUs (AMD EPYC).", "Together these used 2.4 vCPU-hours."]}}